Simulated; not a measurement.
{"formula": "AlCl3", "space_group": "C2/m", "property": "Seebeck coefficient against doping and temperature", "of": {"carriers": "holes"}, "method": {"name": "Boltzmann equation at a constant relaxation time, on HSE06's bands with spin–orbit coupling, as our own script fitted them to its levels and r²SCAN's", "program": "The DFT code and BoltzTraP2 26.3.1", "known_error": "In our only tests with gaps over 1 eV in r²SCAN, on three oxides and TiCoSb, whose gaps reach 2.2 eV, it fell short of all 14 measured coefficients, typically by a third."}, "notes": ["BoltzTraP2 interpolated the bands from 285 k-points that symmetry leaves distinct, and misses further points near the edges by about 1 meV.", "Each mass is that of one parabolic band with as many holes and the same conductivity or Seebeck coefficient.", "The values without an axis are for grains of all orientations side by side. In so low a symmetry the axes are the conductivity's principal ones, which are found anew at each doping and temperature.", "While one sign of carrier conducts, the coefficient depends on how the relaxation time changes with energy, and not on its length. The second set of values has scattering in proportion to the density of states, which in doped crystals missed measurements by more, nearly always falling short, and sometimes had the wrong sign.", "Doping only moves the Fermi level in the static crystal's bands, which is crude at 10²¹ per cm³. Phonon drag and polarons are left out, and whether the crystal can be so doped or so heated isn't calculated.", "The remaining notes are on the crystal's structure and ground state.", "The gap of a halide in r²SCAN+rVV10 is typically 25 to 35% too narrow, by our tests."], "caution": "Some of these results are doubtful; see the notes after them.", "structure": {"cell": {"a": 5.924, "b": 10.254, "c": 6.12, "beta": 108.36}, "sites": [["Al", "4g", 0, 0.1665, 0], ["Cl", "4i", 0.2165, 0, 0.2294], ["Cl", "8j", 0.2478, 0.1783, 0.7727]], "relaxed_in": "r²SCAN+rVV10", "starting_structure": "a measured one from the Crystallography Open Database"}, "values": {"net_doping_per_cm3": [1e+18, 1e+19, 1e+20, 1e+21], "seebeck_coefficient_microvolt_per_K": {"300 K": [610, 414, 238, 131], "600 K": [769, 571, 376, 199], "900 K": [832, 633, 436, 244]}, "seebeck_coefficient_with_scattering_by_density_of_states_microvolt_per_K": {"300 K": [508, 312, 128, -3], "600 K": [642, 444, 249, 78], "900 K": [722, 524, 327, 143]}, "seebeck_coefficient_by_axis_microvolt_per_K": {"best conducting": {"300 K": [612, 416, 237, 118], "600 K": [754, 556, 360, 180], "900 K": [812, 613, 416, 224]}, "second": {"300 K": [582, 386, 210, 157], "600 K": [795, 597, 401, 218], "900 K": [847, 649, 451, 256]}, "third": {"300 K": [640, 444, 271, 134], "600 K": [776, 578, 385, 221], "900 K": [855, 657, 460, 272]}}, "conductivity_over_relaxation_time_1e18_per_ohm_m_s": {"300 K": [0.014, 0.14, 1.3, 9.6], "600 K": [0.0084, 0.084, 0.82, 7.0], "900 K": [0.006, 0.059, 0.59, 5.4]}, "conductivity_over_relaxation_time_by_axis_1e18_per_ohm_m_s": {"best conducting": {"300 K": [0.024, 0.24, 2.3, 17], "600 K": [0.013, 0.13, 1.3, 11], "900 K": [0.0088, 0.088, 0.87, 7.8]}, "second": {"300 K": [0.01, 0.1, 0.9, 7.3], "600 K": [0.0064, 0.063, 0.63, 5.8], "900 K": [0.005, 0.05, 0.49, 4.7]}, "third": {"300 K": [0.0084, 0.084, 0.81, 5.1], "600 K": [0.0054, 0.054, 0.52, 4.4], "900 K": [0.0041, 0.041, 0.41, 3.8]}}, "fermi_level_below_the_valence_band_top_eV": {"300 K": [-0.11, -0.05, 0.02, 0.1], "600 K": [-0.32, -0.2, -0.08, 0.05], "900 K": [-0.55, -0.38, -0.2, -0.01]}, "conductivity_mass_in_electron_masses": {"300 K": [2.0, 2.0, 2.1, 2.9], "600 K": [3.4, 3.4, 3.4, 4.0], "900 K": [4.7, 4.7, 4.8, 5.2]}, "seebeck_mass_in_electron_masses": {"300 K": [2.5, 2.5, 2.9, 5.0], "600 K": [4.2, 4.2, 4.3, 4.8], "900 K": [4.6, 4.6, 4.6, 4.7]}, "highest_power_factor_over_relaxation_time_1e10_W_per_m_K2_s": {"300 K": 16, "600 K": 28, "900 K": 32}, "doping_at_that_power_factor_per_cm3": {"300 K": 1e+21, "600 K": 1e+21, "900 K": 1e+21}, "seebeck_coefficient_at_that_power_factor_microvolt_per_K": {"300 K": 131, "600 K": 199, "900 K": 244}, "gap_of_these_bands_eV": 6.58}, "ground_state": {"method": "r²SCAN+rVV10", "program": "dft", "energy_above_hull_meV_per_atom": 0, "magnetic_order": "none"}, "notes_on_the_results": {"notes": ["The bands are r²SCAN's, corrected by a fit to HSE06's own levels at 60 k-points. Near the edges the fit misses a point that is left out of it by about 7 meV, on average.", "The bands have a gap of 6.58 eV, against a gap of 5.80 eV in r²SCAN with spin–orbit coupling.", "Within 0.3 eV of their top, the valence bands have maxima at the zone-boundary point k = (0, 1, 0) (one valley), at Γ (one valley, 0.14 eV lower), at a point near k = (0.36, 1, −0.37) (2 valleys, 0.24 eV lower) and at Γ (one valley, 0.28 eV lower). Here k is in the reciprocal axes of the conventional cell. Valleys with a barrier of under 15 meV between them count as one.", "The highest power factor is sought among the dopings of 10¹⁷ to 10²¹ per cm³ that give the coefficient the carriers' own sign, and leave the Fermi level within 0.5 eV of the gap. At 300, 600 and 900 K it is still rising at one of those limits."]}, "run_times": {"this_property": ["r²SCAN single point, 2 runs (8 atoms): 4 s (60 k-points) and 7 s (240 k-points) on 4 vCPUs (Intel Xeon 6975P-C).", "r²SCAN single point with band energies, 2 runs (8 atoms, 60 k-points): 5 s (bands at 12 k-points) and 6 s (bands at 95 k-points) on 4 vCPUs.", "r²SCAN+SOC single point with band energies, 4 runs (8 atoms, 60 k-points): from 9 s (bands at 12 k-points) to 28 s (bands at 205 k-points) on 16 vCPUs (Intel Xeon), summing to 67 s.", "Gaussian-process model of a hybrid's correction to the bands, 3 runs: 2 to 3 s each on 4 vCPUs (AMD EPYC), summing to 7 s.", "HSE06+SOC single point with band energies, 2 runs (8 atoms, 30 k-points, light settings): 35 s (bands at 28 k-points) and 74 s (bands at 20 k-points) on 16 vCPUs.", "BoltzTraP2, band interpolation and Boltzmann transport (8 atoms, 10 bands, 285 irreducible k-points): 7 s on 4 vCPUs (AMD EPYC).", "BoltzTraP2, band interpolation and search for valleys (8 atoms, 10 bands, 285 irreducible k-points): 3 s on 4 vCPUs (AMD EPYC).", "Together these used 50 vCPU-minutes."]}}